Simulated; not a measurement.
{"formula": "BaCaGaF7", "space_group": "P2/c", "property": "Seebeck coefficient against doping and temperature", "of": {"carriers": "electrons"}, "method": {"name": "Boltzmann equation at a constant relaxation time, on HSE06's bands with spin–orbit coupling, as our own script fitted them to its levels and r²SCAN's", "program": "The DFT code and BoltzTraP2 26.3.1", "known_error": "In our only tests with gaps over 1 eV in r²SCAN, on three oxides and TiCoSb, whose gaps reach 2.2 eV, it fell short of all 14 measured coefficients, typically by a third. Our checks add no k-points between the lines that a note describes, so a value can occasionally be off by several times what they show, above all where many bands cross near an edge, as in a supercell."}, "notes": ["Each mass is that of one parabolic band with as many electrons and the same conductivity or Seebeck coefficient.", "The values without an axis are for grains of all orientations side by side. In so low a symmetry the axes are the conductivity's principal ones, which are found anew at each doping and temperature.", "While one sign of carrier conducts, the coefficient depends on how the relaxation time changes with energy, and not on its length. The second set of values has scattering in proportion to the density of states, which in doped crystals missed measurements by more, nearly always falling short, and sometimes had the wrong sign.", "The highest power factor is sought among the dopings of 10¹⁷ to 10²¹ per cm³ that give the coefficient the carriers' own sign, and leave the Fermi level within 0.5 eV of the gap.", "Doping only moves the Fermi level in the static crystal's bands, which is crude at 10²¹ per cm³. Phonon drag and polarons are left out, and whether the crystal can be so doped or so heated isn't calculated.", "The remaining notes are on the crystal's structure and ground state.", "The gap of a halide in r²SCAN is typically 25 to 35% too narrow, by our tests."], "values": {"net_doping_per_cm3": [1e+18, 1e+19, 1e+20, 1e+21], "seebeck_coefficient_microvolt_per_K": {"300 K": [-416, -225, -75, null], "600 K": [-506, -310, -133, null], "900 K": [-559, -362, -175, null]}, "seebeck_coefficient_with_scattering_by_density_of_states_microvolt_per_K": {"300 K": [-371, -183, -50, null], "600 K": [-459, -265, -96, null], "900 K": [-510, -314, -132, null]}, "seebeck_coefficient_by_axis_microvolt_per_K": {"best conducting": {"300 K": [-416, -225, null, null], "600 K": [-507, -311, -133, null], "900 K": [-560, -363, -177, null]}, "second": {"300 K": [-416, -224, -75, null], "600 K": [-507, -311, -134, null], "900 K": [-560, -363, -177, null]}, "third": {"300 K": [-416, -225, -75, null], "600 K": [-506, -310, -131, null], "900 K": [-556, -359, -171, null]}}, "conductivity_over_relaxation_time_1e18_per_ohm_m_s": {"300 K": [0.051, 0.5, 4.9, null], "600 K": [0.049, 0.49, 4.8, null], "900 K": [0.048, 0.48, 4.6, null]}, "conductivity_over_relaxation_time_by_axis_1e18_per_ohm_m_s": {"best conducting": {"300 K": [0.051, 0.51, null, null], "600 K": [0.05, 0.5, 4.9, null], "900 K": [0.049, 0.49, 4.8, null]}, "second": {"300 K": [0.051, 0.51, 4.9, null], "600 K": [0.05, 0.5, 4.9, null], "900 K": [0.049, 0.49, 4.8, null]}, "third": {"300 K": [0.049, 0.49, 4.7, null], "600 K": [0.047, 0.47, 4.6, null], "900 K": [0.046, 0.46, 4.4, null]}}, "fermi_level_above_the_conduction_band_bottom_eV": {"300 K": [-0.06, 0.01, 0.14, null], "600 K": [-0.17, -0.05, 0.12, null], "900 K": [-0.31, -0.13, 0.09, null]}, "conductivity_mass_in_electron_masses": {"300 K": [0.56, 0.56, 0.58, null], "600 K": [0.57, 0.57, 0.59, null], "900 K": [0.59, 0.59, 0.61, null]}, "seebeck_mass_in_electron_masses": {"300 K": [0.55, 0.55, 0.56, null], "600 K": [0.55, 0.55, 0.55, null], "900 K": [0.55, 0.55, 0.55, null]}, "highest_power_factor_over_relaxation_time_1e10_W_per_m_K2_s": {"300 K": 3.1, "600 K": 8.4, "900 K": 15}, "doping_at_that_power_factor_per_cm3": {"300 K": 4e+19, "600 K": 9e+19, "900 K": 2e+20}, "seebeck_coefficient_at_that_power_factor_microvolt_per_K": {"300 K": -132, "600 K": -138, "900 K": -142}, "gap_of_these_bands_eV": 8.52}, "structure": {"cell": {"a": 5.4, "b": 5.417, "c": 19.563, "beta": 103.68}, "sites": [["Ba", "4g", 0.1806, 0.2389, 0.4318], ["Ca", "2e", 0, 0.676, 0.25], ["Ca", "2f", 0.5, 0.2061, 0.25], ["Ga", "4g", 0.3203, 0.2268, 0.6193], ["F", "4g", 0.004, 0.2834, 0.942], ["F", "4g", 0.1525, 0.0255, 0.6773], ["F", "4g", 0.2325, 0.3688, 0.309], ["F", "4g", 0.2537, 0.4936, 0.6751], ["F", "4g", 0.3405, 0.0562, 0.064], ["F", "4g", 0.3756, 0.1317, 0.8163], ["F", "4g", 0.4699, 0.4102, 0.5611]], "relaxed_in": "r²SCAN", "starting_structure": "a calculated one from the Materials Project"}, "ground_state": {"method": "r²SCAN", "program": "dft", "energy_above_hull_meV_per_atom": 0, "magnetic_order": "none"}, "notes_on_the_results": {"notes": ["The bands are r²SCAN's, corrected by a fit to HSE06's own levels at 34 k-points. Near the edges the fit misses a point that is left out of it by about 2 meV, on average.", "The bands have a gap of 8.52 eV, against a gap of 7.12 eV in r²SCAN with spin–orbit coupling.", "The sums count the calculated bands' states within 1.2 eV of the band edges, with BoltzTraP2's limit on the Fermi function's argument (fd._FD_XMAX) set to 60. For the second set, our script finds the mean squared velocity at each energy in bins of 0.005 meV, on up to eight randomly shifted k-meshes.", "BoltzTraP2 interpolated the bands from 780 k-points that symmetry leaves distinct, and misses further points near the edges by about 1 meV. The crystal's lattice planes lie up to 19.0 Å apart, so each k-point near a band edge was put on a line of 16 across the zone, at right angles to those planes. As a check, the sums were repeated with lines of half as many, and with a Fourier series that is smoother from one line to the next, each time with other random shifts. That changes the given tables of Seebeck coefficients and conductivities by 5% or less, with a coefficient's size taken as at least 86 μV/K and at most 500. Any that it changes by over 5%, or doesn't give, is null, as is an axis's coefficient wherever its conductivity is. So is any mass or power factor that rests on one, or itself changes by over 10%, or whose best doping isn't settled.", "A Seebeck coefficient is also null where the Fermi level would lie over 0.5 eV beyond the gap, which wasn't calculated."]}, "run_times": {"this_property": ["r²SCAN+SOC single point with band energies, 4 runs (40 atoms, 18 k-points): from 37 s (bands at 4 k-points) to 1.9 min (bands at 49 k-points) on 16 vCPUs, summing to 5.1 min.", "Gaussian-process model of a hybrid's correction to the bands, 3 runs: 1 to 2 s each on 4 vCPUs (AMD EPYC), summing to 5 s.", "HSE06+SOC single point with band energies, 5 runs (40 atoms, 9 k-points, bands at 6 k-points, light settings): 7.6 to 12 min each on 8 vCPUs (Intel Xeon), summing to 51 min.", "r²SCAN+SOC single point with band energies, 14 runs (40 atoms, 18 k-points): from 99 s to 3.0 min (both of those: bands at 49 k-points) on 16 vCPUs (Intel Xeon), summing to 32 min.", "BoltzTraP2, band interpolation and Boltzmann transport, 3 runs (40 atoms, 39 bands): from 43 s (396 irreducible k-points) to 2.0 min (780 irreducible k-points) on 4 vCPUs, summing to 4.2 min.", "Together these used 17 vCPU-hours."]}}